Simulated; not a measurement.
{"material": "amorphous In₈₂Zn₁₂W₆ oxide", "nominal_atomic_percent": {"In": 32.41, "O": 60.47, "W": 2.37, "Zn": 4.74}, "how_its_cells_were_made": "The learned potential PET-MAD-S 1.6 cooled 6 melts of about 99 atoms (starting temperature 2900 to 3300 K) at 64 to 210 K/ps, with its pressure corrected to DFT's, to 45% of their starting temperature, and then to 300 K in a few ps. VASP, in r²SCAN+rVV10 without spin, then relaxed each glass's atoms and volume at 0 K. Springs kept the hot anions from pairing. So fast a quench leaves more disorder than a real glass has, and the composition may really crystallise or unmix.", "cell": "Number 1 of 6. One cell's values scatter about the glass's.", "atoms_in_the_cell": {"In": 32, "O": 59, "W": 2, "Zn": 5}, "structure": {"method": "A learned potential's quench, last relaxed in r²SCAN+rVV10 by our DFT code.", "cubic_cell_side_angstrom": 10.912, "positions_angstrom": {"In": [[4.9, 3.32, 0.5], [6.59, 6.0, 2.54], [6.83, 3.27, 8.75], [8.81, 0.37, 8.57], [8.99, 1.25, 4.27], [6.65, 3.33, 4.24], [3.45, 10.72, 10.76], [2.77, 3.89, 8.74], [3.38, 5.23, 3.7], [7.63, 6.36, 7.96], [4.21, 1.17, 7.99], [8.86, 6.23, 4.74], [8.08, 3.37, 1.18], [5.89, 0.26, 2.14], [0.13, 3.51, 3.55], [9.81, 3.25, 6.65], [5.81, 8.37, 4.71], [1.1, 10.82, 3.02], [1.09, 0.69, 7.67], [6.9, 8.74, 10.62], [10.28, 4.84, 9.5], [5.03, 5.43, 6.32], [10.09, 8.18, 8.36], [1.3, 5.36, 6.2], [6.69, 0.79, 6.13], [4.27, 8.25, 1.78], [9.38, 9.21, 5.47], [0.42, 1.93, 10.81], [0.97, 7.11, 3.17], [9.09, 8.44, 2.51], [2.09, 5.13, 0.78], [5.05, 8.71, 7.79]], "O": [[4.69, 3.99, 4.85], [8.61, 0.01, 6.24], [7.83, 9.58, 1.36], [2.57, 7.07, 1.76], [10.28, 1.71, 8.06], [0.52, 4.35, 7.82], [10.27, 7.73, 4.27], [10.3, 4.84, 5.23], [4.51, 10.33, 8.93], [7.87, 2.61, 5.78], [9.93, 0.46, 10.45], [6.99, 5.38, 4.71], [2.49, 2.24, 7.32], [3.07, 8.43, 10.47], [0.73, 5.16, 2.4], [10.74, 2.02, 5.1], [6.27, 3.94, 2.26], [6.92, 1.27, 8.25], [6.69, 4.21, 10.62], [9.2, 6.63, 9.42], [0.9, 1.85, 2.02], [7.78, 8.52, 4.21], [0.49, 9.11, 9.74], [2.19, 6.69, 4.81], [6.13, 7.54, 9.14], [4.85, 6.85, 3.47], [3.42, 8.05, 6.64], [5.91, 7.09, 0.87], [8.6, 6.37, 2.51], [5.98, 7.25, 6.48], [8.9, 7.43, 6.67], [3.42, 3.96, 2.02], [2.5, 10.38, 6.62], [0.84, 7.37, 7.04], [1.96, 0.85, 9.67], [4.74, 1.54, 6.01], [8.32, 9.34, 9.04], [7.17, 1.46, 0.94], [6.8, 1.1, 3.88], [5.99, 5.04, 8.1], [8.98, 3.01, 3.04], [0.09, 8.3, 1.59], [5.5, 9.93, 6.11], [5.23, 9.79, 0.64], [4.63, 2.72, 9.28], [4.22, 1.4, 1.2], [1.66, 9.15, 4.37], [0.97, 6.57, 10.51], [0.14, 9.68, 6.9], [8.61, 4.29, 8.09], [9.71, 3.42, 10.88], [9.95, 10.43, 3.45], [3.81, 5.01, 10.42], [1.38, 3.72, 10.3], [1.97, 3.92, 4.63], [2.08, 9.89, 1.34], [2.71, 1.01, 4.0], [4.79, 9.71, 3.37], [3.18, 5.16, 7.18]], "W": [[1.82, 8.68, 6.14], [1.35, 8.28, 0.13]], "Zn": [[2.86, 2.15, 2.44], [8.64, 0.29, 0.78], [5.44, 5.96, 10.11], [3.98, 10.81, 4.96], [3.1, 2.59, 5.43]]}}, "density": {"method": "The volume that VASP's r²SCAN+rVV10 gave after the learned potential's quench.", "known_error": "It was 4% from the measured density (root mean square) in 45 oxide glasses and dense films.", "g_per_cm3": 6.79}, "thermal_conductivity": {"method": "Calculated by the harmonic theory of Allen and Feldman, in r²SCAN+rVV10 without spin, by our plane-wave PAW DFT code. That relaxed the cell's atoms again at its volume, to 0.003 eV/Å, and found its force constants by perturbation theory, at 500 eV and Γ. They were interpolated to 4×4×4 wavevectors, with the long-ranged forces of the Born charges. A mode's diffusivity sums its couplings to the others by the heat flux, and we gave that sum's delta function a Gaussian's standard deviation of 1 meV, which is four spacings of the lower half of the modes. The modes have Bose–Einstein statistics, and the structure is frozen at every temperature. Anharmonicity, the long free paths of sound waves, any electrons' heat and a film's interfaces are left out.", "known_error": "It usually reads low, and it failed its check on films. For about 55 bulk oxide glasses at room temperature, it gave a median 0.8 of the measured value, and 0.65 to 1.1 for eight in ten. About a quarter of those were measured as diffusivities, which we multiplied by our own heat capacities. For 19 oxide and nitride films the median was 0.8 too, but that range was 0.5 to 1.6, and it predicted the changes between one laboratory's films no better than assuming none. In–Zn and In–Ga–Zn oxides read 0.45 to 0.75, and no oxide of Hf or Zr could be checked. Other temperatures are nearly unchecked, and the cold values can be much lower still, as Si₃N₄'s was at 100 K.", "at_300_k_w_per_m_k": 0.74, "along_x_y_and_z_at_300_k_w_per_m_k": [0.729, 0.765, 0.727], "by_temperature_w_per_m_k": {"100 K": 0.423, "150 K": 0.551, "200 K": 0.639, "250 K": 0.699, "300 K": 0.74, "400 K": 0.79, "500 K": 0.816, "600 K": 0.831}}, "dielectric_response": {"method": "Perturbation theory in r²SCAN+rVV10 by our DFT code, on a shifted 2×2×2 mesh, with the ions' part from the harmonic modes at Γ. One soft mode can dominate that part in a cell.", "known_error": "These weren't themselves checked against measurements. In 356 oxide cells both constants were a median 2% above those of a method in VASP, whose static constant erred by about 25% against measured oxides. That one was 1.6 to 1.8 times too high for five of nine films with much La or Zr, and only 0.4 to 0.6 of the four highest measured constants, those of Nb₂O₅, SrTa₂O₆, LaLuO₃ and a bismuth borate.", "electronic_dielectric_constant": 4.46, "static_dielectric_constant": 15.9, "mean_born_charges_e": {"In": 3.27, "O": -2.14, "W": 5.53, "Zn": 2.14}}, "notes_on_the_results": {"remarks": ["1 of the 6 melts showed Bragg peaks at first, and ended amorphous only when cooled again, faster."]}, "run_times": ["r²SCAN+rVV10 relaxation, perturbation theory with a field and Allen–Feldman sums in our DFT code (98 atoms): 609 s on 16 vCPUs (AMD EPYC)."]}